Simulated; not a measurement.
{"formula": "Sc6Zn23Ge", "space_group": "Fm-3m", "property": "relaxed structure and formation energy", "method": {"name": "r²SCAN", "program": "dft", "known_error": "On alloys and other crystals with few anions or none in our tests, it missed measured formation enthalpies by 0.05 eV per atom and volumes by 1.5% on average. Its competing phases and elements may have used any of our builds. Put on one zero, their energies agreed within 0.13 meV per atom in nine of ten, but about one magnetic run in fifty ended in another state."}, "notes": ["A learned potential took the relaxation's first steps, and DFT finished it. No distortion of lower symmetry was looked for, except any that an order of spins or orbitals brings, so the crystal may be unstable against one.", "The hull is built from a list of measured and predicted phases of these elements, in the same method. Most of those were relaxed by a learned potential and then loosely by DFT, which in a few left the potential's cell as it was.", "In our tests the cohesive energies of 22 transition metals missed by 0.4 eV per atom on average, and a compound carries its elements' errors in proportion.", "The states at the Fermi level are averaged over about 0.1 eV.", "A label such as Zn1 counts that element's sites, in the structure's order.", "The formation energy is relative to hcp Sc (ferromagnetic in r²SCAN, unlike the real metal; the moments lower that metal by about 40 meV per Sc atom), hcp Zn and diamond Ge.", "Our list of phases has no other structure of this formula, so none was compared."], "values": {"formation_energy_eV_per_atom": -0.354, "energy_above_hull_meV_per_atom": 0, "cohesive_energy_eV_per_atom": 2.42, "band_gap_eV": 0.0, "states_at_fermi_level_per_eV_per_atom": 0.34, "unenhanced_sommerfeld_coefficient_mJ_per_K2_per_mol_of_atoms": 0.79, "density_g_per_cm3": 6.56, "volume_Å3_per_atom": 15.58, "magnetic_order": "none", "dimensions_of_bonding": 3, "is_polar": false, "nearest_neighbours_Å": {"Zn–Zn": 2.51, "Sc–Ge": 2.63}, "neighbours": {"Sc": "1 Ge at 2.63 Å and 12 Zn (4 at 2.95, 4 at 2.96 and 4 at 3.11 Å)", "Zn1": "8 Zn at 2.65 Å [cube]", "Zn2": "8 Zn (4 at 2.51 and 4 at 2.67 Å) and 4 Sc at 3.11 Å [icosahedron]", "Zn3": "10 Zn (7 at 2.65 to 2.69 and 3 at 3.05 Å) and 3 Sc at 2.95 Å", "Zn4": "9 Zn (3 at 2.51, 3 at 2.69 and 3 at 2.91 Å) and 3 Sc at 2.96 Å [icosahedron]", "Ge": "6 Sc at 2.63 Å [octahedron]"}, "shortest_distances_of_other_pairs_Å": {"Zn–Ge": 3.55, "Sc–Sc": 3.72}, "lowest_mixture_of_other_formulas": [{"formula": "Sc3Zn17", "space_group": "Im-3", "share_of_atoms": 0.625, "formation_energy_eV_per_atom": -0.263, "structure_is_from": "the Materials Project"}, {"formula": "ScZn3", "space_group": "Pnma", "share_of_atoms": 0.225, "formation_energy_eV_per_atom": -0.359, "structure_is_by_analogy": true}, {"formula": "Sc3Zn4Ge2", "space_group": "P-62m", "share_of_atoms": 0.15, "formation_energy_eV_per_atom": -0.625, "structure_is_by_analogy": true}], "energy_above_that_mixture_meV_per_atom": -15}, "structure": {"cell": {"a": 12.32}, "sites": [["Sc", "24e", 0.2866, 0, 0], ["Zn", "4a", 0, 0, 0], ["Zn", "24d", 0, 0.25, 0.25], ["Zn", "32f", 0.124, 0.124, 0.124], ["Zn", "32f", 0.3335, 0.3335, 0.3335], ["Ge", "4b", 0.5, 0.5, 0.5]], "relaxed_in": "r²SCAN", "before_relaxation": {"source": "a guess, made by putting other elements into another crystal's structure, and relaxing or resizing it with learned potentials", "space_group": "Fm-3m", "cell": {"a": 12.309}, "sites": [["Sc", "24e", 0.285, 0, 0], ["Zn", "4a", 0, 0, 0], ["Zn", "24d", 0, 0.25, 0.25], ["Zn", "32f", 0.124, 0.124, 0.124], ["Zn", "32f", 0.3335, 0.3335, 0.3335], ["Ge", "4b", 0.5, 0.5, 0.5]]}}, "notes_on_the_results": {"notes": ["The relaxed crystal is itself among the listed phases, one built by analogy with a form of Er₆Zn₂₃Ge.", "No lower state came from starting with parallel or opposed spins."]}, "run_times": {"relaxation_and_ground_state": ["The learned potential PET-MAD, first guess at the structure, which DFT may not use (30 atoms): 9 s on 4 vCPUs (Intel Xeon).", "r²SCAN single point, 5 runs (30 atoms): from 20 s (4×4×4 k-mesh, light settings) to 34 s (4×4×4 k-mesh, spin-polarised, light settings) on 4 vCPUs (Intel Xeon), summing to 2.2 min.", "r²SCAN single point, 6 runs: from 14 s (30 atoms, 6×6×6 k-mesh) to 36 s (60 atoms, 32 k-points, spin-polarised, light settings) on 16 vCPUs, summing to 2.1 min.", "r²SCAN relaxation (30 atoms, 5×5×5 k-mesh, 4 steps): 15 s on 16 vCPUs (Intel Xeon).", "r²SCAN single point with band energies (30 atoms, 5×5×5 k-mesh, bands at 32 k-points): 16 s on 16 vCPUs (Intel Xeon).", "Together these used 52 vCPU-minutes."]}}